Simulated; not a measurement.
{"formula": "MgZnPo2", "space_group": "I-42d", "property": "spin–orbit splittings at the band edges", "method": {"name": "r²SCAN with spin–orbit coupling", "program": "dft", "known_error": "In our tests on 11 semiconductors with no atom heavier than tellurium, r²SCAN's split-off energies were typically 5% under the measured ones (in Carrier and Wei, arXiv:cond-mat/0403409), while its gaps are usually too narrow, and its spin splittings have had only one test against measurement (Sakano et al., arXiv:1205.3005)."}, "notes": ["The bands, and so the gap, were made self-consistent with spin–orbit coupling, with no atom moved.", "The remaining notes are on the crystal's structure and ground state.", "Nearly all the compounds of Po from which the hull is built are copies of like elements' compounds, so a missing competing phase is likelier than usual.", "The ground state's two gaps alone don't show whether spin–orbit coupling has inverted the bands.", "Without spin–orbit coupling, the gap in r²SCAN+rVV10 of a compound of Pb, Bi or Po can be far wider than the real one, as it is in PbTe and Bi₂Te₃.", "With spin–orbit coupling a gap in r²SCAN+rVV10 is usually too narrow, unless the bands are inverted, so it needn't be nearer the real one than the gap without."], "caution": "Some of these results are doubtful; see the notes after them.", "values": {"r²SCAN_gap_without_the_coupling_eV": 1.0, "r²SCAN_gap_with_the_coupling_eV": 0.26, "valence_top_at": "Γ", "conduction_bottom_at": "Γ", "valence_spin_splitting_meV": 0, "valence_spin_splitting_coefficient_α_eV_Å": "under 0.05", "conduction_spin_splitting_meV": 0, "conduction_spin_splitting_coefficient_α_eV_Å": 0.07}, "structure": {"cell": {"a": 6.484, "c": 12.825}, "sites": [["Mg", "4a", 0, 0, 0], ["Zn", "4b", 0, 0, 0.5], ["Po", "8d", 0.2681, 0.25, 0.125]], "relaxed_in": "r²SCAN+rVV10", "starting_structure": "a guess, made by putting other elements into another crystal's structure, with its cell estimated from like compounds, by learned potentials and a fit to DFT's volumes"}, "ground_state": {"method": "r²SCAN+rVV10", "program": "dft", "energy_above_hull_meV_per_atom": 15, "magnetic_order": "none"}, "notes_on_the_results": {"notes": ["In so narrow a gap the coupling may have inverted the bands, which this calculation doesn't check.", "Without the coupling, the valence edge at Γ has three levels within 19 meV. With it, the second pair of levels there lies 15 meV lower than the first, and the third 1.93 eV lower. The closest fit to one threefold level has a split-off energy of 1.93 eV. That doesn't count as a value, since without the coupling another level lies 1.68 eV lower, and the coupling here may be strong enough to mingle the two.", "Without the coupling, the conduction edge isn't a threefold level that lies clear of the other bands, so it gets no split-off energy.", "Spins at the valence edge: the band's two branches lie within 1 meV of each other. Near Γ they have no splitting that is linear in k, or one with a coefficient under 0.05 eV Å. The fit gives about 0.010, which is too small to be resolved here.", "Spins at the conduction edge: the band's two branches lie within 1 meV of each other. Near Γ they part by 2αk, with a linear coefficient α of 0.07 eV Å across [0 0 1] and next to nothing along it. The spins turn the opposite way to k as k goes round the point, in Dresselhaus's pattern. Their component along any one axis makes up at most 50% of their squared length, with each direction of k weighted by its splitting squared. Rashba's pattern makes up 0% of the spins' squared length, with the same weights."]}, "run_times": {"this_property": ["r²SCAN single point, 2 runs (8 atoms): 14 s (32 k-points) and 52 s (147 k-points) on 4 vCPUs (Intel Xeon).", "r²SCAN single point with band energies, 2 runs (8 atoms, 5×5×5 k-mesh): 41 s (bands at 3 k-points) and 1.9 min (bands at 61 k-points) on 4 vCPUs (Intel Xeon).", "r²SCAN+SOC single point with band energies (8 atoms, 75 k-points, with a search for the band edges over many further k-points): 82 s on 16 vCPUs (AMD EPYC).", "Together these used 37 vCPU-minutes."]}}